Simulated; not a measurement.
{"what": "Modifying a surface, as before an etch: added I, on bare Pd(111)", "coverage": "1 I atom in the cell, which is 1.3 per nm², or 1/12 for each (1×1) cell of the unreconstructed face", "series": "The coverage changes, through 1, 3, 4, 6 and 9 in the cell.", "method": "Plane-wave PAW DFT in our DFT code, with a smooth cutoff centred on 570 eV, a shifted 4×4 mesh, a dipole correction, and Gaussian smearing of 0.2 eV, extrapolated to zero. Slabs and gases were relaxed in r²SCAN+rVV10. RPBE and rev-vdW-DF2 are single points on the r²SCAN+rVV10 structures and lattice, and of those only rev-vdW-DF2 has dispersion. The cell keeps the untreated lattice, so a modified layer can be strained. Energies have no zero-point, thermal or spin–orbit terms, and none is a barrier. Each slab's energy had a search for lower electronic states, spin-polarised ones included. Each gas is the lowest of a few shapes, in each functional's own lowest spin, which needn't be the measured ground state.", "starting_surface": "Pd₆₀, over 78.6 Å². The slab was cut from the bulk crystal, with 5 atomic layers. The lowest 2 are held at the bulk's places.", "search": "Basin hopping with short anneals, on the learned potentials PET-MAD-XS and PET-MAD-S (1.6), which have no spin, tried 8,395 structures, with the added atoms on the surface, in its bonds and beneath it. The lowest structures with other added elements were also tried here, first on a learned potential. The surface's own atoms could move, but none was added or lost. A structure didn't count if a molecule had come off, if two like added atoms had bonded, if one lay among the held atoms, or if it stood over 6 Å above the starting top. DFT calculated 4 of them and relaxed 3, with PET-MAD-S choosing the optimiser's steps. The lowest in this cell needn't be the real surface's form, nor one that it can reach.", "known_errors": "This kind's check against measurements passed for structures, and missed for energies and levels. In r²SCAN+rVV10, 25 bond lengths of adatoms on metals, Si and Ge were off by a mean 1.3% (0.03 Å), and the commonest site was right in all 30 layers, though for I on Ni(100) the lowest structure was a rebuilt one, and not the measured overlayer. It overbound H, O, Cl and I on metals by a mean 12% of the bond to the free atom (0.41 eV in 14 cases, against a mark of 8%), and by 28% in the four with a halogen. On those 14, rev-vdW-DF2 erred by 12% and RPBE by 5%. They take the lowest calculated coverage, which can be below the measured one. In r²SCAN+rVV10, eight changes of a work function, ionisation energy or electron affinity were off by a mean 38% (0.51 eV, against a mark of 25%), and 11 of 12 measured signs were right. The largest error was 87% (2.6 eV), for O on diamond, where the search found a rebuilt layer that the real surface needn't have. Against nine measured enthalpies of reactions among main-group gases, the bare electronic energies were off by a mean 2% (0.16 eV) in r²SCAN+rVV10, 8% in RPBE, 5% in rev-vdW-DF2 and 2% in HSE06. Against four of tungsten's fluorides, which also lack spin–orbit coupling, r²SCAN+rVV10 overbound by a mean 7% (0.9 eV). Removal energies haven't been checked against measurements, and aren't etch rates. They can jump by several eV between coverages, with how well the hole heals. Of about 1,600 whose remaining atoms another calculation also reached, a fifth were over 10% lower with the rest in its lowest known form. RPBE's removal energies can be far below the others'. In one test each on Si, TiN and HfO₂, relaxing the slabs in RPBE at its own volume raised them by 1, 5 and 19% (up to 0.65 eV), which closed under a fifth of that difference. A second search, twice as hard and from another seed, ended over 0.05 eV a cell above or below the first in 3 of 78 plain overlayers, and in 33 of 76 rebuilt layers. Those 33 differed by a median 3% of the mean reaction energy (0.04 eV), and four by over 10%. On the same structures and one k-point, VASP differed from our DFT code by a mean 0.7% in both 173 reaction energies (0.01 eV) and 100 removal energies (0.03 eV).", "doubts": ["Some of these results are doubtful; see the notes after them."], "lowest_structure_in_r²SCAN+rVV10": "The added atoms lie on the surface, and break none of its back bonds.", "reaction_energies_eV (negative is downhill)": [{"reaction": "1/2 I₂(g) → I(surface)", "mean_from_the_starting_surface": {"r²SCAN+rVV10": -2.3, "RPBE": -1.36, "rev-vdW-DF2": -2.05}, "methods_on_its_sign": "they agree"}, {"reaction": "I(g) → I(surface)", "mean_from_the_starting_surface": {"r²SCAN+rVV10": -3.35, "RPBE": -2.36, "rev-vdW-DF2": -3.17}, "methods_on_its_sign": "they agree"}, {"reaction": "HI(g) → I(surface) + 1/2 H₂(g)", "mean_from_the_starting_surface": {"r²SCAN+rVV10": -2.26, "RPBE": -1.33, "rev-vdW-DF2": -2.05}, "methods_on_its_sign": "they agree"}], "taking_off_an_atom": {"about": "The energy to take one atom of the surface into the gas, alone or with ligands from within 5 Å. PET-MAD-S ranked up to 12 unlike atoms that have enough within that reach, mostly with only their own and the nearest others, and DFT relaxed what the easiest of those left behind. That had no further search, so each value is an upper bound on its reaction's energy in this cell. A lone atom was taken from a modified site. Bonds and moves are net changes, since a like atom can drop into the hole. Only these products were tried.", "from_this_surface": [{"leaves_as": "Pd(g)", "its_unpaired_electrons_in_r²SCAN+rVV10": 0, "energy_eV": {"r²SCAN+rVV10": 5.12, "RPBE": 3.61, "rev-vdW-DF2": 4.64}, "methods_on_the_sign": "they agree", "bonds_cut": {"Pd–Pd": 9, "Pd–I": 1}, "net_bonds_gained_by_the_rest": {"Pd–I": 4}, "atoms_tried": 1, "largest_move_of_the_rest_Å": 1.95, "doubts": ["Some of these results are doubtful; see the notes after them."], "notes_on_the_results": {"doubts": ["It's magnetic in r²SCAN+rVV10 (23.0 μB over all atoms) but hardly or not at all in RPBE, so that may be r²SCAN's known excess of magnetism.", "In r²SCAN+rVV10 the program warned of: unconfirmed state.", "In RPBE the program warned of: unconfirmed state.", "In rev-vdW-DF2 the program warned of: unconfirmed state."]}}], "from_the_starting_surface": [{"leaves_as": "Pd(g)", "its_unpaired_electrons_in_r²SCAN+rVV10": 0, "energy_eV": {"r²SCAN+rVV10": 5.48, "RPBE": 3.9, "rev-vdW-DF2": 4.99}, "methods_on_the_sign": "they agree", "bonds_cut": {"Pd–Pd": 9}, "atoms_tried": 1, "largest_move_of_the_rest_Å": 0.06, "doubts": ["Some of these results are doubtful; see the notes after them."], "notes_on_the_results": {"doubts": ["It's magnetic in r²SCAN+rVV10 (23.8 μB over all atoms) but hardly or not at all in RPBE, so that may be r²SCAN's known excess of magnetism.", "In r²SCAN+rVV10 the program warned of: unconfirmed state.", "In RPBE the program warned of: unconfirmed state.", "In rev-vdW-DF2 the program warned of: unconfirmed state."]}}]}, "the_modified_layer": {"about": "All in r²SCAN+rVV10, as means over each group. For the surface's own atoms, two numbers are the values before and after the modification. Bonds are judged by distance. A back bond joins two of the starting surface's atoms, other than H and terminal groups, and counts as broken once it's 25% longer or another atom has gone into it. ICOHP (more negative for a stronger covalent bond, and not a bond energy) and the bond order ICOBI come from our DFT code's own, still provisional projection, and compare only between bonds of the same elements. Bader's charges are left out where their basins are in doubt. Löwdin's depend on the projection, and show only trends.", "added_atoms": [{"atoms": "1 I, bonded to 3 Pd, in an fcc hollow", "height_over_those_Å": 2.07, "Bader_charge_e": -0.05, "Löwdin_charge_e": 0.0, "I–Pd": {"length_Å": 2.652, "ICOHP_eV": -1.73, "ICOBI": 0.3}}], "lowest_and_highest_added_atom_over_the_starting_top_Å": [2.09, 2.09], "mean_distance_to_the_nearest_like_added_atom_Å": {"I": 9.53}, "the_surface's_atoms": [{"atoms": "3 Pd, bonded to 1 I of the added atoms", "rise_Å": 0.02, "Bader_charge_e": [-0.04, -0.01], "change_of_Löwdin_charge_e": 0.06, "size_of_the_Hirshfeld_moment_μB": [0.35, 0.25], "back_bonds_an_atom": {"before": 9.0, "kept": 9.0}, "kept_back_bonds": {"to": "Pd", "length_Å": [2.754, 2.777], "ICOHP_eV": [-0.91, -0.84], "ICOBI": [0.171, 0.149]}}], "broken_back_bonds_in_the_cell": 0, "the_cell's_net_and_summed_absolute_moments_μB": {"before": [24.22, 24.2], "after": [23.62, 23.6]}}, "levels_eV": {"work_function_before_and_after": {"r²SCAN+rVV10": [5.26, 5.05], "RPBE": [5.03, 4.79], "rev-vdW-DF2": [5.5, 5.18]}, "its_change": {"r²SCAN+rVV10": -0.21, "RPBE": -0.23, "rev-vdW-DF2": -0.33}}, "other_structures": {"others_that_r²SCAN+rVV10_relaxed_to_within_0.01_to_0.2_eV_a_cell": 1, "some_with_other_sites_or_bonds (which needn't be the next lowest)": [{"r²SCAN+rVV10_energy_above_this_one_eV_a_cell": 0.09, "added_atoms": "1 I bonded to 3 Pd, in an hcp hollow. Broken bonds of the surface's own: 0."}, {"r²SCAN+rVV10_energy_above_this_one_eV_a_cell": 0.39, "added_atoms": "1 I bonded to 3 Pd. Broken bonds of the surface's own: 20. New ones: 20."}]}, "structure": {"about": "Relaxed in r²SCAN+rVV10, in Cartesian Å, and without its 36 deepest atoms.", "cell": [[9.529, 0.0, 0.0], [-4.765, 8.253, 0.0], [0.0, 0.0, 28.0]], "added": ["I 2.38 1.38 13.07"], "others": ["Pd -3.21 8.19 11.00", "Pd 4.04 1.38 11.00", "Pd 1.55 2.81 11.00", "Pd 3.98 4.14 10.97", "Pd 8.72 1.38 10.97", "Pd -0.79 6.87 10.97", "Pd 1.58 5.52 10.97", "Pd 6.37 2.76 10.97", "Pd 3.96 6.86 10.97", "Pd 6.35 5.48 10.97", "Pd -0.81 4.14 10.97", "Pd 1.61 8.25 10.97", "Pd -3.97 6.89 8.74", "Pd 5.55 1.38 8.74", "Pd 0.80 4.12 8.74", "Pd 3.18 0.00 8.72", "Pd 0.79 1.38 8.72", "Pd 3.18 2.75 8.72", "Pd 3.18 5.50 8.72", "Pd 7.94 2.75 8.72", "Pd 5.56 4.13 8.72", "Pd 0.79 6.87 8.72", "Pd 7.94 0.00 8.72", "Pd -1.58 5.50 8.72"]}, "notes_on_the_results": {"doubts": ["It's magnetic in r²SCAN+rVV10 (23.6 μB over all atoms) but hardly or not at all in RPBE, so that may be r²SCAN's known excess of magnetism.", "In r²SCAN+rVV10 the program warned of: unconfirmed state.", "In RPBE the program warned of: unconfirmed state.", "In rev-vdW-DF2 the program warned of: unconfirmed state.", "Of the starting surface: It's magnetic in r²SCAN+rVV10 (24.2 μB over all atoms) but hardly or not at all in RPBE, so that may be r²SCAN's known excess of magnetism."]}, "run_times": ["r²SCAN+rVV10 relaxation of the starting surface in our DFT code, with other functionals' single points (60 atoms): 1,795 s on 16 vCPUs (AMD EPYC).", "r²SCAN+rVV10 relaxations of a gas in our DFT code, with other functionals' single points, 5 runs (1 to 2 atoms): 29 to 745 s each on 8 vCPUs (AMD EPYC).", "relaxations with the treatment undone, on the learned potential PET-MAD-S (1.6): 25 s on 32 vCPUs (AMD EPYC 9755).", "r²SCAN+rVV10 relaxations of the surfaces that products leave behind, in our DFT code, with other functionals' single points, 2 runs (59 to 60 atoms): 1,076 to 2,154 s each on 32 vCPUs (AMD EPYC, AMD EPYC 9755).", "basin hopping on the learned potentials PET-MAD-XS and PET-MAD-S (1.6), 2 runs (61 atoms): 731 to 841 s each on 16 vCPUs (AMD EPYC).", "r²SCAN+rVV10 relaxations of a coverage's candidates in our DFT code, with other functionals' single points (61 atoms): 4,443 s on 32 vCPUs (AMD EPYC 9755).", "relaxations with a learned potential, and not DFT (61 atoms): 1 s on one shared H100."]}